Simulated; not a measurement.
{"formula": "CoNi2", "space_group": "Cmcm", "property": "orbital make-up of the electronic states", "method": {"name": "r²SCAN, with Löwdin's projections of the states", "program": "our DFT code", "known_error": "In our tests on 61 crystals, our DFT code and VASP agreed within 0.05 eV on a centre and 1 point on a share nine times in ten, but another choice of orbitals often changes a share by 10 to 60% of itself, and typically moves a centre by 0.1 eV, or by 0.3 for an early metal's d and 0.7 for a metal's p."}, "notes": ["Our DFT code projects the states on free atoms' orbitals, made orthogonal by Löwdin's method, and our own script averages over energy, so counts and shares are approximate.", "A shell's centre is the mean energy of the middle 80% of its filled states, over all its element's atoms, and its marks are the means around their 10% and 90% points. Its count includes its share of the bonds, so a formally empty shell has one too.", "Energies are from the Fermi level, and states are counted down to −12 eV. A shell may have gaps between its marks, so its centre is a mean and needn't be a level. Weight in a distant band can pull a mark far out, and the centre too.", "Densities of states are of both spins, and are converged to about 5%, except beside narrow peaks and in dips. Those at the Fermi level are averaged over about 0.1 eV, so beside a steep edge they take in its tail.", "The rest of the states lies in shells that aren't named, such as most elements' outer s, or in no orbital, as between the atoms. Most metals' empty p shells aren't projected on, so their neighbours' counts and shares take in part of that weight.", "The remaining notes are on the crystal's structure and ground state.", "r²SCAN puts the magnetic metals Cr, Fe and Co too low in energy beside many of their compounds, so one that has been made can seem unstable, most of all where that element is among its competing phases.", "r²SCAN can give a metal moments that are too large, or that the real one lacks, and can choose the wrong order."], "values": {"filled_shells": {"Co 3d": {"electrons_per_atom": 7.7, "centre_eV": -3.07, "lower_mark_eV": -5.1, "upper_mark_eV": -0.9}, "Ni 3d": {"electrons_per_atom": 8.8, "centre_eV": -2.46, "lower_mark_eV": -4.5, "upper_mark_eV": -0.9}}, "states_at_the_fermi_level_per_eV_per_atom": 0.88, "mean_states_per_eV_per_atom_in_ranges_from_the_fermi_level": {"−1.5 to 0 eV": 1.41, "−0.3 to 0 eV": 0.8, "0 to 0.3 eV": 1.03, "0 to 1.5 eV": 0.89}, "shares_at_the_fermi_level_percent": {"Ni 3d": 52, "Co 3d": 37, "the rest": 11}, "states_at_the_fermi_level_per_eV_per_atom_of_its_element": {"Co 3d": 0.99, "Ni 3d": 0.69}}, "structure": {"cell": {"a": 3.552, "b": 10.348, "c": 3.459}, "sites": [["Co", "4c", 0, 0.0818, 0.25], ["Ni", "4c", 0, 0.4181, 0.25], ["Ni", "4c", 0, 0.7492, 0.25]], "relaxed_in": "r²SCAN", "starting_structure": "a calculated one from the Alexandria database"}, "ground_state": {"method": "r²SCAN", "program": "our DFT code", "energy_above_hull_meV_per_atom": 14, "magnetic_order": "ferromagnetic"}, "notes_on_the_results": {"notes": ["Within 1.5 eV of the Fermi level the density of states, per eV and atom and averaged over about 0.1 eV, is highest (3.19) at −1.40 eV. Within 1.5 eV of the Fermi level it is lowest (0.32) at the upper end of that range.", "The remaining notes are on the crystal's structure and ground state.", "Another structure of this formula, one from Alexandria in space group Immm, lies 9 meV per atom below the crystal."]}, "run_times": {"this_property": ["Our DFT code, r²SCAN single point with density of states (6 atoms, 1,210 k-points, 7,600-point k-mesh for the density of states, spin-polarised): 57 s on 16 vCPUs (AMD EPYC)."]}}